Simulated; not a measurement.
{"formula": "Nb2Fe3Ru", "space_group": "P6_3/mmc", "property": "electric field gradients and quadrupole couplings", "method": {"name": "r²SCAN", "program": "dft", "known_error": "In our tests on 74 crystals, none a known magnet or with a U, 83 quadrupole couplings lay typically 10% from the measured ones, but small ones can be far off, and in four salts with nearly degenerate d orbitals Fe's Mössbauer splittings were mostly 1.6 to 3 times too large."}, "notes": ["The gradients are for atoms at rest. Vzz is the tensor's principal value of largest size. A coupling is the size of eQVzz/h, for the isotope's tabulated quadrupole moment Q (Stone, IAEA, INDC(NDS)-0833, 2021).", "The gradients are those of the magnetic state, whose order, uneven filling of the orbitals or slight distortion can give a site a gradient or an asymmetry that the structure's symmetry forbids. Where it makes a site's atoms differ, the largest is given. An NQR line leaves out the hyperfine field of that order, which would split it.", "The remaining notes are on the crystal's structure and ground state.", "r²SCAN puts the magnetic metals Cr, Fe and Co too low in energy beside many of their compounds, so one that has been made can seem unstable, most of all where that element is among its competing phases.", "r²SCAN can give a metal moments that are too large, or that the real one lacks, and can choose the wrong order."], "caution": "Some of these results are doubtful; see the notes after them.", "structure": {"cell": {"a": 4.896, "c": 8.168}, "sites": [["Nb", "4f", "1/3", "2/3", 0.0579], ["Fe", "6h", 0.8281, 0.6562, 0.25], ["Ru", "2a", 0, 0, 0]], "relaxed_in": "r²SCAN", "starting_structure": "a calculated one from the Alexandria database"}, "values": {"sites": {"Nb": {"Vzz_1e21_V_per_m2": 1.8, "asymmetry": 0.0, "Vzz_axis": "along c (towards a neighbouring Nb)", "isotope": "93Nb", "quadrupole_coupling_size_MHz": 14.0, "highest_NQR_line_MHz": 2.33}, "Fe": {"Vzz_1e21_V_per_m2": 3.24, "asymmetry": 0.88}, "Ru": {"Vzz_1e21_V_per_m2": 0.4, "asymmetry": 0.0, "isotope": "101Ru", "quadrupole_coupling_size_MHz": 4.43, "highest_NQR_line_MHz": 1.33}}}, "ground_state": {"method": "r²SCAN", "program": "dft", "energy_above_hull_meV_per_atom": 54, "magnetic_order": "antiferromagnetic"}, "notes_on_the_results": {"notes": ["By Löwdin's projections, Nb's d orbitals hold 4.38 electrons, and dxy + dx²−y² − (dxz + dyz)/2 − dz² is +0.01, with z along the axis of Vzz. These counts move charge from anions to cations, so they compare only between sites with like neighbours, and to about 0.03 electron. A positive imbalance makes Vzz more positive, but uneven p orbitals, which aren't counted, often outweigh it.", "At Fe and Ru, a coarser mesh of k-points may change the gradient by up to a quarter, or by 0.04 × 10²¹ V/m² where it is small.", "Where the asymmetry is near 1, Vzz's sign and axis say little."]}, "run_times": {"this_property": ["r²SCAN single point with electric field gradients, 2 runs (12 atoms, spin-polarised): 43 s (600 k-points) and 69 s (1,352 k-points) on 16 vCPUs (AMD EPYC).", "r²SCAN single point (12 atoms, 600 k-points, spin-polarised): 51 s on 16 vCPUs (AMD EPYC).", "Together these used 43 vCPU-minutes."]}}